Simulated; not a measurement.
{"material": "HfGe2", "space_group": "Cmcm (63)", "method": "Plane-wave PAW DFT in our DFT code, on a perfect, fully ordered crystal, which may really be disordered, or stable only at another pressure or temperature. The main method, r²SCAN, relaxed it at 0 K within its space group, and searched its primitive cell for a lower electronic or magnetic state. Its Fermi surface is in r²SCAN, PBEsol, LAK (the meta-GGA of Lebeda, Aschebrock and Kümmel), HSE06 and r²SCAN with spin–orbit coupling, all from that structure and any moments, with no further search. Spin–orbit coupling is left out unless it's named. The interpolated bands were cut into sheets at a row of energies, for a thermal mean at 295 K, and Chambers's formula was summed over the electrons' semiclassical orbits on them, without magnetic breakdown. Except in any section on phonons, the scattering isn't calculated. Every state is assumed to have either the same mean free path λ or the same relaxation time, whose size then cancels from the weak-field Hall coefficient. In PBEsol and r²SCAN with spin–orbit coupling the sheets are the program's coarser ones, since the run with the usual ones failed. The Hall tensors for assumed scattering in PBEsol and r²SCAN with spin–orbit coupling, at 295 K, and any bands' parts of them, come instead from further runs, in which our own code summed the weak-field limit of Chambers's formula over the sheets' triangles, with no orbits. Those sheets were cut at the usual accuracy, though in PBEsol and r²SCAN with spin–orbit coupling without the program's optional refinement.", "definitions": "The Hall tensor R is that of E = (R B) × J, and is negative for electrons. Its mean is a third of its trace. The Hall density is 1/|eR|, from that mean, and counts the carriers only for a single round pocket. ρλ is the resistivity times an equal path, and its mean is that of the mean conductivity. The Hall mobility is the size of the mean R over the mean resistivity, so in an anisotropic metal it mixes directions. It's left out where the anisotropy is extreme, or puts it above the mobility for every choice of axes. The ballistic conductance is per area of the named plane. x lies along a, y in the plane of a and b, and z at right angles to both.", "tests": "Our tests, as shares of a Hall tensor's largest component (or of 0.5e-10 m³/C, if that is more), for assumed scattering: in the main method, finer meshes and sheets moved about 4,000 metals' tensors at 0 K by a median 0.3%, about one in 100 by over 10%, and the worst by 56%. Our own sum over the triangles stands in for the orbits where the usual sheets failed, where ρλ differs over tenfold between directions, or where the tensors at 0 and 295 K lie very far apart. In PBEsol, VASP with BoltzTraP2 repeated 131 cells of up to 8 atoms within a median 2.5% for equal paths and 5% for equal times, though a tenth were over about 20% off, and the worst 73%. The finer settings moved the mean transverse magnetoresistance at 100 T nm by a median 0.3% of itself and up to 20%, where it's over 0.001%. HSE06's k-mesh is twice as coarse as the others', and neither it nor the phonons' meshes were tested.", "lab_check": "Our Hall coefficients missed their lab check, which was fixed beforehand for equal paths. In 15 nonmagnetic compounds at room temperature, two of them silicides and none an aluminide, the main method's differed from the measured ones by a median 59%, with one sign wrong, and 5 of 14 elements' signs were wrong too. For equal times the compounds' differed by 57%, with no sign wrong. With the phonons' own scattering they differed by 39%, with no sign wrong, in the 14 that gave a value. Most of the measurements are of films or were read off figures, and three doubtful ones were left out. Other studies of three of our worst misses, which we looked for only afterwards, differ from those used by up to tenfold and lie nearer to ours, so these figures may overstate our errors up to twofold.", "series": ["The Ge–Hf system: Hall coefficients", "Crystals in Cmcm with 2+2 Ge and 2 X in the primitive cell: Hall coefficients"], "doubts": ["Some of these results are doubtful; see the notes after them."], "with_the_phonons'_scattering": {"method": "The linearised Boltzmann equation was solved at 295 K, at each functional's own 0 K lattice and without spin–orbit coupling, with harmonic phonons and their couplings from density-functional perturbation theory. It leaves out thermal expansion, anharmonicity, defects and all other scattering. The mean free path is ρλ over the resistivity, averaged over three axes.", "by_method": {"r²SCAN": {"Hall_coefficient_1e-10_m3_C": {"field along a": -25.9, "field along b": -4.93, "field along c": -29.5, "mean": -20.1}, "resistivity_uohm_cm": {"along a": 20.1, "along b": 63.9, "along c": 19.2, "mean": 25.5}, "mean_free_path_nm": 8.37, "Hall_mobility_cm2_V_s": 79.0, "cell_lengths_A": [3.787, 15.036, 3.749]}}, "the_resistivity's_lab_check": "This method missed its lab check. At room temperature the main method differed from the measured phonon-limited resistivities of 10 compounds by a factor of 1.6 on average (7 too low). Studies of one compound can differ by 70%. It differed from 16 less certain values, most of which include defects' resistance, by a factor of 1.9 on average (15 too low)."}, "Hall_coefficient_at_295_K_for_assumed_scattering_1e-10_m3_C": {"r²SCAN": {"equal_mean_free_paths": {"field along a": -26.7, "field along b": -7.7, "field along c": -27.3, "mean": -20.6}, "equal_relaxation_times": {"field along a": -24.5, "field along b": -4.3, "field along c": -27.9, "mean": -18.9}}, "PBEsol": {"equal_mean_free_paths": {"field along a": -23.5, "field along b": -5.52, "field along c": -23.1, "mean": -17.4}, "equal_relaxation_times": {"field along a": -22.0, "field along b": -3.29, "field along c": -24.3, "mean": -16.5}}, "LAK": {"equal_mean_free_paths": {"field along a": -26.3, "field along b": -8.3, "field along c": -27.5, "mean": -20.7}, "equal_relaxation_times": {"field along a": -23.2, "field along b": -4.46, "field along c": -27.0, "mean": -18.2}}, "HSE06": {"equal_mean_free_paths": {"field along a": -27.8, "field along b": -8.39, "field along c": -28.4, "mean": -21.5}, "equal_relaxation_times": {"field along a": -25.6, "field along b": -4.52, "field along c": -29.1, "mean": -19.7}}, "r²SCAN with spin–orbit coupling": {"equal_mean_free_paths": {"field along a": -25.9, "field along b": -7.84, "field along c": -26.1, "mean": -20.0}, "equal_relaxation_times": {"field along a": -22.4, "field along b": -4.72, "field along c": -25.6, "mean": -17.6}}}, "its_mean_for_equal_paths": {"sign": "All 5 methods with a value have it negative, though they share that assumption.", "range_across_methods_1e-10_m3_C": 4.1, "as_percent_of_their_mean_size": 20.0}, "from_that_mean": {"r²SCAN": {"sign": "as of electrons", "Hall_density_1e22_per_cm3": 0.304, "Hall_density_per_atom": 0.054, "Hall_mobility_for_each_nm_of_path_cm2_V_s": 9.27}, "PBEsol": {"sign": "as of electrons", "Hall_density_1e22_per_cm3": 0.359, "Hall_density_per_atom": 0.064, "Hall_mobility_for_each_nm_of_path_cm2_V_s": 8.03}, "LAK": {"sign": "as of electrons", "Hall_density_1e22_per_cm3": 0.302, "Hall_density_per_atom": 0.0537, "Hall_mobility_for_each_nm_of_path_cm2_V_s": 9.63}, "HSE06": {"sign": "as of electrons", "Hall_density_1e22_per_cm3": 0.29, "Hall_density_per_atom": 0.0515, "Hall_mobility_for_each_nm_of_path_cm2_V_s": 9.63}, "r²SCAN with spin–orbit coupling": {"sign": "as of electrons", "Hall_density_1e22_per_cm3": 0.312, "Hall_density_per_atom": 0.0556, "Hall_mobility_for_each_nm_of_path_cm2_V_s": 8.5}}, "by_band_in_r²SCAN_for_equal_paths": {"about": "The bands near the Fermi level, upwards in energy, but for those with next to no part. Two that a screw axis sticks together on a face of the zone count as one.", "bands": [{"percent_of_the_conductivity": 34.0, "part_of_the_mean_Hall_coefficient_1e-10_m3_C": 1.59}, {"percent_of_the_conductivity": 66.0, "part_of_the_mean_Hall_coefficient_1e-10_m3_C": -22.1}]}, "magnetoresistance": {"about": "The rise of the resistivity in a field, in % and to no finer than 0.001, for equal paths. It depends only on the field times the path. A mean is over fields and currents along x, y and z. These values have no lab check.", "transverse_mean": {"r²SCAN": {"100 T nm": 3.1, "1000 T nm": 74.0}, "PBEsol": {"100 T nm": 3.2, "1000 T nm": 79.0}, "LAK": {"100 T nm": 3.0, "1000 T nm": 71.0}, "HSE06": {"100 T nm": 3.2, "1000 T nm": 75.0}, "r²SCAN with spin–orbit coupling": {"100 T nm": 2.8, "1000 T nm": 76.0}}, "longitudinal_mean": {"r²SCAN": {"100 T nm": 2.1, "1000 T nm": 38.0}, "PBEsol": {"100 T nm": 1.9, "1000 T nm": 37.0}, "LAK": {"100 T nm": 2.0, "1000 T nm": 37.0}, "HSE06": {"100 T nm": 2.1, "1000 T nm": 38.0}, "r²SCAN with spin–orbit coupling": {"100 T nm": 1.7, "1000 T nm": 36.0}}, "in_r²SCAN_at_100_T_nm": {"field along x": {"current along x": 2.3, "current along y": 3.7, "current along z": 1.4}, "field along y": {"current along x": 4.9, "current along y": 2.3, "current along z": 2.7}, "field along z": {"current along x": 2.5, "current along y": 3.7, "current along z": 1.6}}}, "Fermi_surface": {"r²SCAN": {"rho_lambda_1e-16_ohm_m2": {"along a": 19.0, "along b": 45.5, "along c": 16.5, "mean": 22.2}, "mean_speed_1e5_m_s": 6.81, "ballistic_conductance_1e15_S_m2": {"(001)": 0.413, "(100)": 0.378, "(010)": 0.204, "(110)": 0.371, "(101)": 0.381, "(011)": 0.406, "(111)": 0.377}}, "PBEsol": {"rho_lambda_1e-16_ohm_m2": {"along a": 18.1, "along b": 43.5, "along c": 16.6, "mean": 21.6}, "mean_speed_1e5_m_s": 6.47, "ballistic_conductance_1e15_S_m2": {"(001)": 0.416, "(100)": 0.392, "(010)": 0.215, "(110)": 0.385, "(101)": 0.39, "(011)": 0.408, "(111)": 0.386}}, "LAK": {"rho_lambda_1e-16_ohm_m2": {"along a": 18.5, "along b": 44.4, "along c": 15.8, "mean": 21.5}, "mean_speed_1e5_m_s": 6.99, "ballistic_conductance_1e15_S_m2": {"(001)": 0.429, "(100)": 0.388, "(010)": 0.209, "(110)": 0.382, "(101)": 0.393, "(011)": 0.421, "(111)": 0.389}}, "HSE06": {"rho_lambda_1e-16_ohm_m2": {"along a": 19.1, "along b": 47.0, "along c": 16.6, "mean": 22.4}, "mean_speed_1e5_m_s": 7.51, "ballistic_conductance_1e15_S_m2": {"(001)": 0.41, "(100)": 0.375, "(010)": 0.199, "(110)": 0.369, "(101)": 0.378, "(011)": 0.402, "(111)": 0.375}}, "r²SCAN with spin–orbit coupling": {"rho_lambda_1e-16_ohm_m2": {"along a": 20.0, "along b": 48.8, "along c": 17.5, "mean": 23.5}, "mean_speed_1e5_m_s": 6.38, "ballistic_conductance_1e15_S_m2": {"(001)": 0.387, "(100)": 0.357, "(010)": 0.191, "(110)": 0.351, "(101)": 0.361, "(011)": 0.38, "(111)": 0.357}}}, "at_0_K": {"Hall_coefficient_1e-10_m3_C": {"r²SCAN": {"equal_mean_free_paths": {"field along a": -27.8, "field along b": -7.78, "field along c": -30.3, "mean": -22.0}, "equal_relaxation_times": {"field along a": -25.4, "field along b": -4.48, "field along c": -30.6, "mean": -20.1}}}, "largest_change_of_a_component_with_finer_meshes_and_sheets_in_r²SCAN": {"equal_mean_free_paths": {"1e-10_m3_C": 0.039, "percent_of_the_largest_component": 0.1}, "equal_relaxation_times": {"1e-10_m3_C": 0.026, "percent_of_the_largest_component": 0.1}}}, "copper_calculated_likewise": {"Hall_coefficient_at_295_K_1e-10_m3_C": {"with_the_phonons'_scattering": {"r²SCAN": -0.399, "PBEsol": -0.389, "RPBE": -0.477}, "equal_mean_free_paths": {"r²SCAN": -0.357, "PBEsol": -0.358, "LAK": -0.35, "HSE06": -0.375}, "equal_relaxation_times": {"r²SCAN": -0.452, "PBEsol": -0.453, "LAK": -0.444, "HSE06": -0.472}}, "transverse_magnetoresistance_at_100_T_nm_percent": {"r²SCAN": 0.027, "PBEsol": 0.027, "LAK": 0.027, "HSE06": 0.028}}, "structure_in_r²SCAN": {"conventional_cell": {"lengths_A": [3.7872, 15.0362, 3.7494], "angles_deg": [90.0, 90.0, 90.0]}, "primitive_vectors_A": [[1.8936, -7.5181, 0.0], [1.8936, 7.5181, 0.0], [0.0, 0.0, 3.7494]], "fractional_sites": [["Hf", 0.8936, 0.1064, 0.25], ["Hf", 0.1064, 0.8936, 0.75], ["Ge", 0.5591, 0.4409, 0.25], ["Ge", 0.4409, 0.5591, 0.75], ["Ge", 0.2503, 0.7497, 0.25], ["Ge", 0.7497, 0.2503, 0.75]]}, "notes_on_the_results": {"doubts": ["In r²SCAN its ρλ differs 2.8-fold between directions, so a polycrystal's Hall coefficient can lie far from this mean."]}, "run_times": ["r²SCAN relaxation of the crystal, with a search for lower electronic states, in our DFT code (6 atoms): 179 s on 32 vCPUs (Intel Xeon).", "r²SCAN Fermi sheets at 295 K, with their orbits in a magnetic field, in our DFT code (6 atoms): 201 s on 16 vCPUs (AMD EPYC).", "r²SCAN Fermi sheets at 0 K, with their orbits in a magnetic field, in our DFT code, 2 runs (6 atoms): 61 to 65 s each on 16 vCPUs (AMD EPYC 9755, AMD EPYC 9R45).", "PBEsol Fermi sheets at 295 K, with their orbits in a magnetic field, in our DFT code, in which at least one calculation stopped for want of memory: 95 s on 16 vCPUs (AMD EPYC).", "PBEsol Fermi sheets at 295 K, with their orbits in a magnetic field, in our DFT code (6 atoms): 50 s on 16 vCPUs (AMD EPYC 9755).", "LAK Fermi sheets at 295 K, with their orbits in a magnetic field, in our DFT code (6 atoms): 255 s on 16 vCPUs (AMD EPYC 9755).", "HSE06 Fermi sheets at 295 K, with their orbits in a magnetic field, in our DFT code (6 atoms): 347 s on 16 vCPUs (AMD EPYC 9755).", "r²SCAN with spin–orbit coupling Fermi sheets at 295 K, with their orbits in a magnetic field, in our DFT code, in which at least one calculation stopped for want of memory: 301 s on 16 vCPUs (AMD EPYC 9755).", "r²SCAN with spin–orbit coupling Fermi sheets at 295 K, with their orbits in a magnetic field, in our DFT code (6 atoms): 66 s on 16 vCPUs (AMD EPYC).", "r²SCAN phonons and their Hall coefficient, in our DFT code (6 atoms): 4,949 s on 32 vCPUs (Intel Xeon).", "PBEsol Fermi sheets at 295 K, for the sum over their triangles, in our DFT code (6 atoms): 143 s on 16 vCPUs (Intel Xeon).", "r²SCAN with spin–orbit coupling Fermi sheets at 295 K, for the sum over their triangles, in our DFT code (6 atoms): 245 s on 16 vCPUs (AMD EPYC)."]}